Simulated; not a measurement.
{"series": "Ions by the loss of Me from GeMeₙI, in the gas", "what_changes": "the number of Me ligands, n", "about": "These values are gathered from the members' own records, and the series may have further members that aren't given here. A pair of members is compared in the methods that have both. The methods disagree on it if two put it in opposite orders, each by more than any stated margin, and it's otherwise too close to tell if one is within that margin. Signs are counted likewise. A percentage is null where the mean size is within the margin. Agreement between methods doesn't show that they're right.", "quantities": [{"quantity": "the threshold at 0 K of dissociative attachment, with the electron on what is lost, in eV", "methods_and_checks": ["A threshold is the least energy that an electron has to bring for the parts at rest, with no barrier or resonance calculated, and a negative one means that the step gives out energy. Single points in PySCF, in a triple-zeta basis with diffuse functions (quadruple zeta for CCSD(T)), on ωB97X-D3(BJ) structures, with a shared spin–orbit shift and, unless the value is vertical, zero-point energy. A member may never have been made. Each ion has the lowest form that any start reached. Other isomers weren't searched for, and may lie lower. Thresholds of attachment aren't checked against measurements."], "members": [{"member": "e⁻ + GeMeI → GeI + CH3⁻", "ωB97M-V": 2.58, "PBE0-D3(BJ)": 2.64, "r²SCAN-D4": 2.55, "B2GP-PLYP-D3(BJ)": 2.63, "CCSD(T)": 2.56}, {"member": "e⁻ + GeMe2I → GeMeI + CH3⁻", "ωB97M-V": 1.67, "PBE0-D3(BJ)": 1.87, "r²SCAN-D4": 1.86, "B2GP-PLYP-D3(BJ)": 1.78, "CCSD(T)": 1.69}, {"member": "e⁻ + GeMe3I → GeMe2I + CH3⁻", "ωB97M-V": 3.28, "PBE0-D3(BJ)": 3.31, "r²SCAN-D4": 3.18, "B2GP-PLYP-D3(BJ)": 3.34, "CCSD(T)": 3.33}], "agreement": {"margin": 0.05, "all methods": {"on_each_member's_sign": {"agree": 3, "disagree": 0}, "on_each_pair's_order": {"agree": 3, "disagree": 0}}, "PBE0-D3(BJ) against ωB97M-V": {"on_each_member's_sign": {"agree": 3, "disagree": 0}, "on_each_pair's_order": {"agree": 3, "disagree": 0}, "mean_difference": 0.0967, "mean_absolute_difference_as_percent_of_the_mean_size": 3.9, "mean_absolute_difference_in_changes_between_members_as_percent_of_their_mean_size": 10.6}, "r²SCAN-D4 against ωB97M-V": {"on_each_member's_sign": {"agree": 3, "disagree": 0}, "on_each_pair's_order": {"agree": 3, "disagree": 0}, "mean_difference": 0.02, "mean_absolute_difference_as_percent_of_the_mean_size": 4.2, "mean_absolute_difference_in_changes_between_members_as_percent_of_their_mean_size": 18.0}, "B2GP-PLYP-D3(BJ) against ωB97M-V": {"on_each_member's_sign": {"agree": 3, "disagree": 0}, "on_each_pair's_order": {"agree": 3, "disagree": 0}, "mean_difference": 0.0733, "mean_absolute_difference_as_percent_of_the_mean_size": 2.9, "mean_absolute_difference_in_changes_between_members_as_percent_of_their_mean_size": 3.7}, "CCSD(T) against ωB97M-V": {"on_each_member's_sign": {"agree": 3, "disagree": 0}, "on_each_pair's_order": {"agree": 3, "disagree": 0}, "mean_difference": 0.0167, "mean_absolute_difference_as_percent_of_the_mean_size": 1.2, "mean_absolute_difference_in_changes_between_members_as_percent_of_their_mean_size": 4.3}}}, {"quantity": "the threshold at 0 K of dissociative ionisation, in eV", "methods_and_checks": ["A threshold is the least energy that an electron has to bring for the parts at rest, with no barrier or resonance calculated, and a negative one means that the step gives out energy. Single points in PySCF, in a triple-zeta basis with diffuse functions (quadruple zeta for CCSD(T)), on ωB97X-D3(BJ) structures, with a shared spin–orbit shift and, unless the value is vertical, zero-point energy. A member may never have been made. Each ion has the lowest form that any start reached. Other isomers weren't searched for, and may lie lower. The check that follows covers only the members that are marked as within it. On 16 measured thresholds of dissociative ionisation (of halomethanes, three hydrides and three carbonyls), ωB97M-V is off by a mean of 0.25 eV (2.1%), which passes the limit of 3% that was set beforehand, as do its trends."], "members": [{"member": "e⁻ + GeMeI → GeI⁺ + CH3 + 2 e⁻", "ωB97M-V": 9.83, "PBE0-D3(BJ)": 9.82, "r²SCAN-D4": 9.71, "B2GP-PLYP-D3(BJ)": 9.72, "CCSD(T)": 9.79}, {"member": "e⁻ + GeMe2I → GeMeI⁺ + CH3 + 2 e⁻", "ωB97M-V": 10.17, "PBE0-D3(BJ)": 10.12, "r²SCAN-D4": 10.0, "B2GP-PLYP-D3(BJ)": 10.1, "CCSD(T)": 10.21}, {"member": "e⁻ + GeMe3I → GeMe2I⁺ + CH3 + 2 e⁻", "ωB97M-V": 10.1, "PBE0-D3(BJ)": 10.01, "r²SCAN-D4": 9.89, "B2GP-PLYP-D3(BJ)": 10.01, "CCSD(T)": 10.16}], "agreement": {"margin": 0.05, "all methods": {"on_each_member's_sign": {"agree": 3, "disagree": 0}, "on_each_pair's_order": {"agree": 2, "disagree": 0, "too_close_to_tell": 1}}, "PBE0-D3(BJ) against ωB97M-V": {"on_each_member's_sign": {"agree": 3, "disagree": 0}, "on_each_pair's_order": {"agree": 3, "disagree": 0}, "mean_difference": -0.05, "mean_absolute_difference_as_percent_of_the_mean_size": 0.5, "mean_absolute_difference_in_changes_between_members_as_percent_of_their_mean_size": 23.5}, "r²SCAN-D4 against ωB97M-V": {"on_each_member's_sign": {"agree": 3, "disagree": 0}, "on_each_pair's_order": {"agree": 3, "disagree": 0}, "mean_difference": -0.167, "mean_absolute_difference_as_percent_of_the_mean_size": 1.7, "mean_absolute_difference_in_changes_between_members_as_percent_of_their_mean_size": 26.5}, "B2GP-PLYP-D3(BJ) against ωB97M-V": {"on_each_member's_sign": {"agree": 3, "disagree": 0}, "on_each_pair's_order": {"agree": 3, "disagree": 0}, "mean_difference": -0.09, "mean_absolute_difference_as_percent_of_the_mean_size": 0.9, "mean_absolute_difference_in_changes_between_members_as_percent_of_their_mean_size": 11.8}, "CCSD(T) against ωB97M-V": {"on_each_member's_sign": {"agree": 3, "disagree": 0}, "on_each_pair's_order": {"agree": 2, "disagree": 0, "too_close_to_tell": 1}, "mean_difference": 0.02, "mean_absolute_difference_as_percent_of_the_mean_size": 0.5, "mean_absolute_difference_in_changes_between_members_as_percent_of_their_mean_size": 29.4}}}, {"quantity": "the threshold at 0 K of dissociative attachment, with the electron on what remains, in eV", "methods_and_checks": ["A threshold is the least energy that an electron has to bring for the parts at rest, with no barrier or resonance calculated, and a negative one means that the step gives out energy. Single points in PySCF, in a triple-zeta basis with diffuse functions (quadruple zeta for CCSD(T)), on ωB97X-D3(BJ) structures, with a shared spin–orbit shift and, unless the value is vertical, zero-point energy. A member may never have been made. Each ion has the lowest form that any start reached. Other isomers weren't searched for, and may lie lower. Thresholds of attachment aren't checked against measurements."], "members": [{"member": "e⁻ + GeMeI → GeI⁻ + CH3", "ωB97M-V": 1.17, "PBE0-D3(BJ)": 1.04, "r²SCAN-D4": 0.83, "B2GP-PLYP-D3(BJ)": 1.14, "CCSD(T)": 1.09}, {"member": "e⁻ + GeMe2I → GeMeI⁻ + CH3", "ωB97M-V": 0.45, "PBE0-D3(BJ)": 0.49, "r²SCAN-D4": 0.34, "B2GP-PLYP-D3(BJ)": 0.49, "CCSD(T)": 0.44}, {"member": "e⁻ + GeMe3I → GeMe2I⁻ + CH3", "ωB97M-V": 1.08, "PBE0-D3(BJ)": 1.13, "r²SCAN-D4": 0.94, "B2GP-PLYP-D3(BJ)": 1.12, "CCSD(T)": 1.11}], "agreement": {"margin": 0.05, "all methods": {"on_each_member's_sign": {"agree": 3, "disagree": 0}, "on_each_pair's_order": {"agree": 2, "disagree": 1}}, "PBE0-D3(BJ) against ωB97M-V": {"on_each_member's_sign": {"agree": 3, "disagree": 0}, "on_each_pair's_order": {"agree": 2, "disagree": 1}, "mean_difference": -0.0133, "mean_absolute_difference_as_percent_of_the_mean_size": 8.1, "mean_absolute_difference_in_changes_between_members_as_percent_of_their_mean_size": 25.0}, "r²SCAN-D4 against ωB97M-V": {"on_each_member's_sign": {"agree": 3, "disagree": 0}, "on_each_pair's_order": {"agree": 2, "disagree": 1}, "mean_difference": -0.197, "mean_absolute_difference_as_percent_of_the_mean_size": 21.9, "mean_absolute_difference_in_changes_between_members_as_percent_of_their_mean_size": 31.9}, "B2GP-PLYP-D3(BJ) against ωB97M-V": {"on_each_member's_sign": {"agree": 3, "disagree": 0}, "on_each_pair's_order": {"agree": 2, "disagree": 0, "too_close_to_tell": 1}, "mean_difference": 0.0167, "mean_absolute_difference_as_percent_of_the_mean_size": 4.1, "mean_absolute_difference_in_changes_between_members_as_percent_of_their_mean_size": 9.7}, "CCSD(T) against ωB97M-V": {"on_each_member's_sign": {"agree": 3, "disagree": 0}, "on_each_pair's_order": {"agree": 2, "disagree": 0, "too_close_to_tell": 1}, "mean_difference": -0.02, "mean_absolute_difference_as_percent_of_the_mean_size": 4.4, "mean_absolute_difference_in_changes_between_members_as_percent_of_their_mean_size": 15.3}}}]}